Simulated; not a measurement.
{"material": "amorphous Al₂SiO₅", "defect": "electrons trapped by the film itself, singly and as a closed-shell pair", "method": "These results are calculated by density functional theory, in the hybrid HSE06 unless a key names another functional. The film is modelled by 6 periodic cells, with no surface, which were chosen from 8 for a low energy, a wide gap and few dangling bonds. First the learned potential PET-MAD-S 1.6 quenched them from the melt at about 70 K/ps, with springs to keep hot anions from pairing. r²SCAN then aged each by keeping whichever of over 100 local disturbances lowered it, and r²SCAN+rVV10 relaxed it to zero stress. Plain r²SCAN then relaxed its atoms once more. Each site is one cell, with the deepest trap that was found in it at each charge. A pair can lie elsewhere than a single carrier, or switch several bonds, so U needn't be one trap's. Our plane-wave PAW DFT code relaxed each charge at fixed volume and spin, first in r²SCAN (500 eV) from distorted starts and from the neighbouring charges' structures, and then in HSE06 (450 eV) from the best of those, at the k-point (¼, ¼, ¼), with Γ too for the band edges. Spin–orbit coupling and zero-point motion are left out. Charged cells have Kumagai and Oba's correction, and vertical levels that of Gake et al., both in our own code, with the film's dielectric constants from perturbation theory in r²SCAN, at Γ in one to three of its cells.", "known_error": "In our tests, mostly on vacancies, H and main-group guests in oxides and nitrides, a site's thermodynamic level in HSE06 moved by 0.05 eV in VASP at the same structures (root mean square), by 0.2 in a cell four times as large, and by 0.2 with 60% more starts, which moved a mean of six sites by 0.1. Most hardly moved, and a few by 1 eV or more. Those starts moved HSE06's vertical levels by 0.4 eV, and formation energies in both HSE06 and r²SCAN by 0.2, apart from two sites in Si₃N₄. Where we compared them, HSE06's gaps of such cells lay from about 1.5 eV under measured ones (SiO₂ and AlN) to about 1 over (Nb₂O₅), so whether a level near an edge is in a real film's gap isn't settled.", "check_against_measurements": "In HSE06, eleven vertical levels in amorphous oxides were 0.9 eV from measured absorption, photoemission and detrapping energies (root mean square), which misses our bar of 0.6, though an absorption also has the attraction that these leave out. The error in a change was 1.2 eV, against 2.1 for predicting none. HSE06's thermodynamic levels in two silicate glasses failed against redox potentials in melts: under 80% of pairs were in order, and changes were worse than predicting none. A melt compensates each charge and these cells don't, and the errors follow the defect's charge, by about 1 eV for each unit.", "warnings": ["Some of these results are doubtful; see the notes after them."], "definitions": "A level is the Fermi level at which two relaxed charges are equal in energy, whatever barrier lies between them. A vertical level keeps the atoms of its first charge, and has no attraction between electron and hole. Each method's edges are its own highest filled and lowest empty levels of the same cell with nothing added. They can be tail states, and they and the film's own traps can lie on the miscoordinated atoms that a fast quench leaves. U is the level at which a charge gains an electron less that at which it loses one. A carrier counts as spread if under about half of it lies in a sphere of 15 atoms' volume. So small a cell can't hold a shallow, hydrogen-like state. A state with no unpaired electron is spin-restricted. Each method has its own state of each charge, which is the lowest that it found, except that one with a spread carrier has to be 0.7 eV lower to count. Charges that weren't tried can be lower, as the film itself can trap further carriers. A bond is any contact within 0.45 Å of the covalent radii's sum that no third atom bridges at over 80°. An atom's spin or share is that in its Voronoi cell.", "charges_tried": ["0", "−1", "−2"], "site": "3 of 6", "the_host_cells_atoms_by_number_of_bonds_in_r2scan": {"Al": {"4": 16, "5": 12}, "O": {"2": 29, "3": 41}, "Si": {"4": 13, "5": 1}}, "structure_before_relaxing_made_from_the_r2scan_host": {"lattice_angstrom": [[10.836, -0.052, -0.068], [-0.042, 11.033, 0.379], [-0.039, 0.373, 11.604]], "positions_angstrom": {"Al1": [4.49, 10.91, 2.69], "Al2": [7.6, 1.71, 7.31], "Al3": [3.92, 1.87, 10.89], "Al4": [9.33, 0.58, 4.63], "Al5": [1.07, 10.72, 7.01], "Al6": [8.08, 1.33, 10.91], "Al7": [3.64, 9.95, 5.71], "Al8": [3.08, 2.95, 3.03], "Al9": [7.51, 7.66, 7.08], "Al10": [2.18, 7.51, 7.16], "Al11": [1.83, 11.22, 3.83], "Al12": [6.96, 8.62, 1.97], "Al13": [2.19, 4.21, 10.55], "Al14": [5.76, 9.87, 7.3], "Al15": [10.49, 7.97, 8.12], "Al16": [3.35, 7.99, 3.95], "Al17": [9.15, 9.67, 6.65], "Al18": [6.52, 4.99, 7.15], "Al19": [3.69, 4.76, 7.68], "Al20": [0.63, 6.58, 3.05], "Al21": [6.01, 3.89, 3.07], "Al22": [1.27, 1.67, 9.15], "Al23": [0.73, 4.82, 7.98], "Al24": [4.48, 9.98, 11.96], "Al25": [3.67, 1.08, 7.48], "Al26": [9.79, 9.84, 0.86], "Al27": [8.98, 8.54, 3.68], "Al28": [6.01, 0.95, 4.86], "O29": [10.24, 7.44, 3.68], "O30": [5.06, 4.54, 6.18], "O31": [5.78, 8.12, 7.89], "O32": [2.93, 9.26, 12.14], "O33": [4.68, 3.32, 11.36], "O34": [6.28, 11.39, 8.22], "O35": [3.66, 9.77, 3.82], "O36": [6.63, 1.58, 10.04], "O37": [5.32, 7.27, 10.34], "O38": [10.09, 2.98, 1.81], "O39": [1.07, 9.0, 7.48], "O40": [0.77, 4.08, 6.37], "O41": [5.44, 10.29, 5.57], "O42": [0.46, 4.22, 11.29], "O43": [1.55, 10.29, 2.42], "O44": [3.02, 5.22, 11.67], "O45": [6.98, 7.52, 0.69], "O46": [7.69, 6.14, 8.09], "O47": [8.68, 1.22, 3.03], "O48": [7.25, 7.9, 3.64], "O49": [4.18, 0.28, 0.52], "O50": [7.74, 1.16, 5.55], "O51": [2.31, 2.41, 10.42], "O52": [10.23, 0.45, 0.96], "O53": [0.27, 0.42, 9.72], "O54": [9.72, 9.72, 8.47], "O55": [9.01, 9.88, 4.8], "O56": [10.26, 11.16, 6.45], "O57": [3.3, 7.43, 8.5], "O58": [2.97, 8.24, 5.68], "O59": [4.37, 3.88, 2.26], "O60": [5.69, 5.25, 0.71], "O61": [5.45, 10.11, 10.52], "O62": [1.9, 0.93, 7.68], "O63": [3.3, 1.22, 3.03], "O64": [0.28, 3.15, 8.94], "O65": [5.45, 9.47, 1.87], "O66": [0.24, 5.54, 1.71], "O67": [1.48, 5.52, 4.14], "O68": [8.82, 10.72, 10.93], "O69": [1.76, 3.27, 1.99], "O70": [2.75, 5.69, 6.45], "O71": [9.67, 4.9, 9.25], "O72": [4.7, 1.49, 6.03], "O73": [7.65, 5.92, 10.69], "O74": [6.75, 6.55, 5.87], "O75": [0.23, 9.13, 12.43], "O76": [4.26, 1.16, 9.24], "O77": [7.45, 0.59, 0.84], "O78": [3.0, 3.52, 4.79], "O79": [11.04, 1.0, 3.51], "O80": [6.07, 0.63, 3.05], "O81": [3.57, 3.02, 7.27], "O82": [3.94, 10.32, 7.51], "O83": [6.73, 5.32, 3.59], "O84": [9.31, 7.89, 6.76], "O85": [5.51, 2.81, 4.39], "O86": [8.62, 9.25, 2.06], "O87": [2.08, 10.88, 5.56], "O88": [7.45, 9.45, 6.97], "O89": [6.99, 2.94, 2.04], "O90": [8.87, 1.14, 8.38], "O91": [9.55, 7.43, 9.52], "O92": [2.03, 7.73, 2.71], "O93": [0.68, 6.58, 7.8], "O94": [9.08, 2.73, 10.78], "O95": [2.31, 4.74, 8.9], "O96": [7.19, 3.38, 7.35], "O97": [5.13, 5.57, 8.38], "O98": [4.78, 7.05, 3.93], "Si99": [5.76, 0.45, 9.37], "Si100": [4.46, 3.11, 5.73], "Si101": [4.83, 7.16, 8.81], "Si102": [6.31, 6.68, 4.28], "Si103": [10.15, 1.42, 2.19], "Si104": [8.62, 6.16, 9.44], "Si105": [10.14, 3.61, 10.1], "Si106": [9.62, 10.96, 9.47], "Si107": [6.41, 6.71, 11.4], "Si108": [1.71, 8.96, 1.54], "Si109": [1.9, 4.72, 5.42], "Si110": [0.46, 4.01, 1.42], "Si111": [4.44, 4.26, 0.63], "Si112": [7.24, 1.39, 2.17]}}, "gap_in_hse06_ev": 5.9, "gap_in_r2scan_ev": 4.75, "levels": [{"charges": "0/−1", "above_valence_edge_in_hse06_ev": 5.96, "below_conduction_edge_in_hse06_ev": -0.06, "above_valence_edge_in_r2scan_ev": 5.01, "notes_on_hse06": ["Here it lies above the conduction edge, so charge −1 is at best metastable."]}, {"charges": "−1/−2", "above_valence_edge_in_hse06_ev": 4.3, "below_conduction_edge_in_hse06_ev": 1.6, "above_valence_edge_in_r2scan_ev": 3.42}, {"charges": "0/−2", "above_valence_edge_in_hse06_ev": 5.13, "below_conduction_edge_in_hse06_ev": 0.77, "above_valence_edge_in_r2scan_ev": 4.22}], "vertical_levels": [{"from_charge": "−1", "to_charge": "0", "above_valence_edge_in_hse06_ev": 3.82, "below_conduction_edge_in_hse06_ev": 2.09}], "u_by_charge_in_hse06_ev": {"−1": -1.66}, "states_in_hse06": [{"charge": "0", "unpaired_electrons": 0, "lowest_of_the_charges_tried_at_fermi_levels": "below 5.13 eV", "unpaired_electrons_tried_in_either_method": [0], "starts": {"HSE06": 1, "r²SCAN": 6}, "largest_force_ev_per_angstrom": 0.014}, {"charge": "−1", "unpaired_electrons": 1, "carriers": "bound", "correction_included_in_hse06_ev": 0.27, "atoms_with_most_spin": [{"atom": "Al23", "spin": 0.44, "bonds": "O at 1.79, O at 1.79, O at 1.87, O at 2.08 Å"}, {"atom": "O64", "spin": 0.11, "bonds": "Si at 1.66, Al at 1.79, Al at 2.08 Å"}], "other_minima": [{"uncorrected_energy_over_this_in_hse06_ev": 0.1, "unpaired_electrons": 1}, {"uncorrected_energy_over_this_in_hse06_ev": 0.19, "unpaired_electrons": 1}, {"uncorrected_energy_over_this_in_hse06_ev": 0.49, "unpaired_electrons": 1}, {"uncorrected_energy_over_this_in_hse06_ev": 0.75, "unpaired_electrons": 1}], "unpaired_electrons_tried_in_either_method": [1], "starts": {"HSE06": 6, "r²SCAN": 14}, "largest_force_ev_per_angstrom": 0.02, "relaxed_positions_of_atoms_that_moved_over_0.15_angstrom": {"Al3": [3.78, 1.79, 10.88], "Al12": [6.84, 8.63, 2.1], "Al13": [2.08, 4.22, 10.44], "Al15": [10.52, 7.86, 8.0], "O33": [4.7, 3.11, 11.4], "O37": [5.01, 7.35, 10.35], "O44": [3.09, 5.1, 11.52], "O45": [6.26, 7.54, 0.96], "O52": [10.2, 0.28, 1.08], "O53": [0.3, 0.26, 9.61], "O54": [9.64, 9.54, 8.5], "O60": [5.8, 5.06, 0.35], "O64": [0.11, 3.13, 8.92], "O65": [5.45, 9.65, 1.97], "O71": [8.83, 4.68, 10.05], "O73": [7.6, 6.85, 10.65], "O86": [8.55, 9.09, 2.02], "O90": [8.87, 0.98, 8.36], "O91": [9.86, 7.09, 9.42], "O93": [0.73, 6.6, 7.46], "O94": [9.4, 2.37, 10.82], "Si107": [6.17, 6.88, 11.37], "Si111": [4.5, 4.14, 0.49]}}, {"charge": "−2", "unpaired_electrons": 0, "carriers": "bound", "lowest_of_the_charges_tried_at_fermi_levels": "above 5.13 eV", "correction_included_in_hse06_ev": 0.82, "shortest_new_or_shortened_unbridged_contacts_between_the_films_cations": ["Al23–Si109 at 2.50 Å"], "trapped_pairs": [{"what": "a pair of electrons", "mainly_on": [{"atom": "Si109", "share": 0.3, "bonds": "O at 1.57, O at 1.58, Al at 2.50 Å"}, {"atom": "Al23", "share": 0.14, "bonds": "O at 1.71, O at 1.80, O at 1.80, Si at 2.50 Å"}, {"atom": "O67", "share": 0.11, "bonds": "Si at 1.58, Al at 1.77 Å"}, {"atom": "O40", "share": 0.11, "bonds": "Si at 1.57, Al at 1.85 Å"}]}], "unpaired_electrons_tried_in_either_method": [0], "starts": {"HSE06": 1, "r²SCAN": 44}, "largest_force_ev_per_angstrom": 0.019, "relaxed_positions_of_atoms_that_moved_over_0.15_angstrom": {"Al4": [9.47, 1.0, 4.82], "Al19": [3.66, 4.79, 7.5], "Al20": [0.4, 6.38, 3.23], "Al23": [1.12, 5.14, 7.55], "Al27": [8.97, 8.69, 3.73], "O32": [2.94, 9.06, 12.4], "O36": [6.6, 1.44, 10.13], "O40": [-0.79, 2.77, 5.27], "O43": [1.42, 10.02, 2.62], "O44": [3.05, 5.09, 11.55], "O54": [9.57, 9.72, 8.45], "O55": [9.08, 10.07, 4.78], "O57": [3.29, 7.61, 8.59], "O61": [5.31, 10.04, 10.53], "O63": [3.31, 1.11, 2.88], "O67": [0.43, 5.04, 4.38], "O70": [2.52, 5.82, 6.63], "O71": [9.49, 4.84, 9.32], "O72": [4.85, 1.55, 6.1], "O78": [3.11, 3.25, 4.65], "O79": [11.19, 1.03, 3.44], "O85": [5.66, 2.83, 4.41], "O92": [1.94, 7.48, 2.92], "O93": [0.63, 6.74, 7.92], "Si108": [1.65, 8.73, 1.71], "Si109": [0.08, 4.05, 5.56]}}], "notes_on_the_results": {"warnings": ["HSE06 often shares a hole between two O in silica, as at five of our six sites of Al there, where spin resonance finds it on one."]}}